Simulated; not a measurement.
{"formula": "Li3Mn(PO4)2", "space_group": "C2/c", "property": "relaxed structure and formation energy", "method": {"name": "r²SCAN+U (U = 1.7 eV on Mn)", "program": "dft", "known_error": "On oxides and halides with a U in our tests, it missed measured formation enthalpies by 0.03 eV per atom and volumes by 1% on average. Its competing phases and elements may have used any of our builds. Put on one zero, their energies agreed within 0.13 meV per atom in nine of ten, but about one magnetic run in fifty ended in another state."}, "notes": ["A learned potential took the relaxation's first steps, and DFT finished it. No distortion of lower symmetry was looked for, except any that an order of spins or orbitals brings, so the crystal may be unstable against one.", "The hull is built from a list of measured and predicted phases of these elements, in the same method. Most of those were relaxed by a learned potential and then loosely by DFT, which in a few left the potential's cell as it was.", "The energies of the metals with a U, and of O₂, F₂ and Cl₂, each have a shift that is fitted to measured formation enthalpies.", "A label such as Li1 counts that element's sites, in the structure's order.", "The formation energy is relative to bcc Li, Mn's fitted energy, black P (measured enthalpies usually start from red P or else from white P, which lies higher) and O₂'s fitted energy.", "The relaxed crystal is itself among the listed phases, one from the Materials Project.", "In our tests on oxides, the gap in r²SCAN with a U missed measured ones by 0.5 eV on average, and was about as often too wide as too narrow.", "r²SCAN+U can choose the wrong magnetic order, or give one to a crystal that really has none."], "caution": "Some of these results are doubtful; see the notes after them.", "structure": {"cell": {"a": 8.868, "b": 4.66, "c": 13.638, "beta": 99.76}, "sites": [["Li", "4e", 0, 0.0146, 0.25], ["Li", "8f", 0.1672, 0.4931, 0.6643], ["Mn", "4a", 0, 0, 0], ["P", "8f", 0.1569, 0.4952, 0.3833], ["O", "8f", 0.0379, 0.264, 0.8586], ["O", "8f", 0.1099, 0.3196, 0.4683], ["O", "8f", 0.1676, 0.3004, 0.294], ["O", "8f", 0.1843, 0.1418, 0.0839]], "relaxed_in": "r²SCAN+U (U = 1.7 eV on Mn)", "before_relaxation": {"source": "a calculated one from the Alexandria database", "space_group": "C2/c", "cell": {"a": 8.974, "b": 4.725, "c": 13.912, "beta": 99.62}, "sites": [["Li", "4e", 0, 0.0128, 0.25], ["Li", "8f", 0.1669, 0.4951, 0.6651], ["Mn", "4a", 0, 0, 0], ["P", "8f", 0.1569, 0.4932, 0.3832], ["O", "8f", 0.0387, 0.2665, 0.8589], ["O", "8f", 0.1103, 0.3195, 0.4675], ["O", "8f", 0.1674, 0.2996, 0.2948], ["O", "8f", 0.1849, 0.1394, 0.0846]]}}, "values": {"formation_energy_eV_per_atom": -2.505, "energy_above_hull_meV_per_atom": 19, "band_gap_eV": 2.02, "gap_is_direct": false, "least_direct_gap_eV": 2.04, "density_g_per_cm3": 3.18, "volume_Å3_per_atom": 9.92, "magnetic_order": "ferromagnetic", "kind_of_order_is_decided_in_this_method": false, "net_moment_μB_per_formula_unit": 4.0, "dimensions_of_bonding": 3, "is_polar": false, "nearest_neighbours_Å": {"P–O": 1.53, "Mn–O": 1.87, "Li–O": 1.96}, "neighbours": {"Li1": "4 O (2 at 1.96 and 2 at 2.01 Å) [LiO₄, with angles of 97, 101 and 134°]", "Li2": "5 O (4 at 2.01 to 2.09 and 1 at 2.76 Å) [2 more O at 2.93 to 2.97 Å]", "Mn": "6 O (2 at 1.87, 2 at 1.95 and 2 at 2.36 Å) [MnO₆ octahedron, uneven bonds, angles 85 to 95°]", "P": "4 O (2 at 1.53, 1 at 1.54 and 1 at 1.56 Å)", "O1": "1 P at 1.54 Å, 2 Li at 1.96 and 2.09 Å and 1 Mn at 2.36 Å", "O2": "1 P at 1.53 Å, 1 Mn at 1.87 Å (P–O–Mn 145°) and 1 Li at 2.76 Å", "O3": "1 P at 1.53 Å and 3 Li at 2.01 Å", "O4": "1 P at 1.56 Å, 1 Mn at 1.95 Å and 1 Li at 2.04 Å"}, "shortest_distances_of_other_pairs_Å": {"Li–P": 2.84, "Li–Li": 2.98, "Li–Mn": 3.37}, "lowest_mixture_of_other_formulas": [{"formula": "Li3PO4", "space_group": "Pmn2_1", "share_of_atoms": 0.571, "formation_energy_eV_per_atom": -2.662, "structure_is_from": "the Materials Project"}, {"formula": "MnPO4", "space_group": "P2_1/c", "share_of_atoms": 0.429, "formation_energy_eV_per_atom": -2.34, "structure_is_by_analogy": true}], "energy_above_that_mixture_meV_per_atom": 19}, "notes_on_the_results": {"notes": ["Another state ties with parallel spins, which are shown by convention.", "Through its 4 O, Li1 shares corners with 6 Li (Li–O–Li 96 to 101°), 2 Mn and 4 P. Through its 5 O, Li2 shares an edge with 1 Mn, and corners with 5 Li (Li–O–Li 96 to 118°), 1 Mn and 5 P. Through its 6 O, Mn shares edges with 2 Li, and corners with 4 Li and 6 P. Through its 4 O, P shares corners with 7 Li and 3 Mn.", "Another structure of this formula, one from the Materials Project in space group P2_1/c, lies 1 meV per atom below the crystal, which counts as a tie, and has nearly the same volume.", "The magnetic order is undecided, since the lowest states are too close to rank with confidence.", "The gap depends on the order: in r²SCAN+U and on the same k-points, another state, with opposed spins and no net moment, has a gap that is 0.06 eV wider.", "Occupations of the d shells' natural orbitals, out of 1 for each spin, with U = 1.7 eV on Mn: Mn, majority 1.00 × 2, 0.99, 0.98, 0.41 and minority 0.24, 0.12, 0.09, 0.07, 0.06.", "The electrons with a U may settle in several states, and this is the lowest that a search found in this cell.", "The band gap is indirect, from the zone-boundary point k = (0.5, 0.5, 0) to the zone-boundary point k = (1, 0, 0). Both edges of the gap belong to the majority spin. The least direct gap within one spin lies at the zone-boundary point k = (0.5, 0.5, 0). Here k is in the reciprocal axes of the conventional cell."]}, "run_times": {"relaxation_and_ground_state": ["The learned potential PET-OMat, first guess at the structure, which DFT may not use (28 atoms): 10 s on 4 vCPUs (AMD EPYC).", "r²SCAN+U single point, 18 runs (spin-polarised): from 7 s (28 atoms, 36 k-points, light settings) to 65 s (56 atoms, 15 k-points, light settings) on 16 vCPUs, summing to 8.0 min.", "r²SCAN+U single point, 3 runs (28 atoms, spin-polarised, light settings): from 18 s (24 k-points) to 20 s (30 k-points) on 4 vCPUs (Intel Xeon), summing to 56 s.", "r²SCAN+U search for the lowest filling of the orbitals, 2 runs (28 atoms, 12 k-points, spin-polarised, light settings): 21 to 52 s each on 4 vCPUs (Intel Xeon).", "r²SCAN+U relaxation (28 atoms, 36 k-points, spin-polarised, 8 steps): 16 s on 16 vCPUs (Intel Xeon).", "r²SCAN+U single point with band energies, 2 runs (28 atoms, 192 k-points, spin-polarised): 43 s (bands at 34 k-points) and 86 s (bands at 72 k-points) on 16 vCPUs (Intel Xeon).", "Together these used 2.9 vCPU-hours."]}}